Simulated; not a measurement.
{"material": "amorphous SiO₂/largely crystalline HfO₂ with an oxide layer of La, at 3.6×10¹⁴ cations/cm²", "family": "thinner and thicker dipole layers between amorphous silica and largely crystalline hafnia", "design": {"dopant": "La", "codopant": null, "share": 50, "cations": 4}, "added_cations_1e14_per_cm2": {"La": 3.63}, "method": "Learned potentials made this structure. NEP89 quenched the two films, and PET-MAD relaxed them, and then, with every mass set to 25 u, melted the middle of the stack at 5000 K, held it at 3200 K for 4.5 ps, cooled it to 1400 K in 9 ps and then to 100 K, and relaxed it. r²SCAN at 500 eV (PAW, Γ point, dipole correction) then relaxed it for up to 12 steps, towards 0.12 eV/Å. Atoms tagged 0 stayed where the potentials put them, and those tagged 2 moved as one body. The undoped stacks' and crystalline oxides' values were calculated beforehand in the DFT code, with the same PAW files. A threshold shift is the vacuum step of a blank, which is the same stack with a layer of HfO₂, less this stack's. The blank's layer has as many cations as this one. What HSE06 adds to the blank is taken from a blank with eight. No cell was tested for whether bonds still join the silica to the hafnia.", "check_against_measurements": "At this dose the method failed its check. With La, Al and Y, mean shifts from the blank were 0.165 V off, where predicting no shift gives 0.166, though the three came out in the measured order. From the stack with no layer, which wasn't the check's zero, they were 0.05 V off. The measured values were interpolated or scaled from other doses, and the other elements and quantities are unchecked at this one. Measured with La alone, in other stacks: −55 mV for each 10¹⁴/cm² (Suarez-Segovia et al., IEEE Electron Device Letters), and −0.35 V from a cap of unknown dose (Sato et al., VLSI Symposium 2008).", "limits": "There is no silicon channel, gate metal or fixed charge, and the layer was put at the interface by hand. The potentials have no explicit long-range electrostatics. PET-MAD's energies favour large dipoles more than r²SCAN's do, so it probably exaggerates differences between layers. The slab's free faces can set its gap. The melt's height is fixed by an assumed volume for each oxide, which the added thickness mostly repeats.", "note": "This is one small glass. Its step scatters from glass to glass by 0.6 to 1.2 V, depending on the layer, so only the mean of many is a prediction. A state's shares are as the DFT code divides it among the atoms, and another division would give other shares.", "zero_of_the_shifts": "The blank only adds HfO₂ to HfO₂, which should shift nothing, yet its vacuum step lies 0.21 ± 0.05 V from that of the stack with no layer, for an unknown cause. So the zero of these shifts is unsure by about that much, and those from the blank were mostly more negative than the measured ones.", "threshold_shift_of_all_cells_V": {"mean": -0.358, "standard_error": 0.069, "cells": 128, "mean_from_the_stack_with_no_layer": -0.145}, "r2SCAN": {"vacuum_step_hafnia_less_silica_eV": -1.591, "slab_gap_eV": 3.783, "highest_filled_state_shares": {"Si": 0.01, "O": 0.94, "Hf": 0.04, "La": 0.01}, "lowest_empty_state_shares": {"Si": 0.0, "O": 0.39, "Hf": 0.6, "La": 0.01}, "threshold_shift_V": 0.27, "largest_force_left_eV_per_angstrom": 0.115, "dopants": {"La": {"effective_coordination_number": 4.31, "oxygen_bond_angstrom": 2.373, "share_of_its_oxygens_on_Si": 0.47, "share_of_its_oxygens_on_Hf": 0.6}}, "Si_O_Si_bridges": 43, "oxygens_on_one_Si": 10, "O_O_bonds": 0}, "structure_from_the_learned_potentials": {"cell_angstrom": [10.5, 10.5, 28.0], "elements": "Si Si O O O O Si Si O Si Si Si O O Si O O O O O Si Si Si O Si Si O O Si Si O Si O O O O O Si Si O O O O O O O O O O O Si O Si O O O Si O O O Si O O O O O O O O Si Si O O O O O Hf Hf Hf O O O Hf O O O O O Hf O Hf O Hf O O O O Hf O O Hf O Hf Hf Hf O O Hf Hf O Hf O O O O O Hf O O O O O Hf Hf Hf O Hf O Hf O O O O O O Hf O O O O O Hf O Hf O O O La La O La O O La", "tags": "1110111010001000001010101001111100010000111001100100101001011110011001011121111112121222212121211222122211121122221211122121211222111122222211211111111111", "positions_angstrom": [[10.192, 0.839, 11.583], [8.128, 1.061, 9.172], [1.868, 6.059, 9.857], [2.651, 1.291, 7.188], [3.073, 6.481, 12.556], [5.819, 9.065, 12.267], [2.258, 5.636, 11.42], [8.625, 1.405, 6.079], [10.083, 9.664, 14.534], [2.862, 2.906, 7.119], [1.826, 6.92, 8.472], [10.411, 3.842, 6.029], [6.451, 4.336, 13.539], [6.499, 3.457, 7.352], [7.624, 4.631, 7.396], [4.256, 3.054, 6.198], [7.015, 5.874, 6.573], [8.949, 10.359, 5.656], [0.857, 5.242, 12.18], [7.37, 8.236, 5.531], [9.825, 8.892, 13.057], [3.783, 0.12, 7.226], [3.904, 3.475, 10.041], [3.461, 9.398, 6.195], [7.055, 8.147, 11.821], [7.291, 8.768, 8.737], [8.755, 1.414, 7.722], [8.356, 7.374, 17.97], [0.093, 5.853, 13.474], [7.088, 3.913, 10.022], [3.256, 0.872, 12.988], [7.62, 5.1, 12.763], [2.096, 7.242, 5.326], [6.136, 8.044, 7.847], [7.091, 1.838, 5.593], [3.672, 1.956, 10.555], [9.135, 4.276, 6.942], [0.604, 6.722, 5.813], [6.324, 7.329, 6.383], [3.176, 3.6, 8.578], [9.267, 1.312, 12.847], [0.384, 0.329, 16.582], [7.381, 2.346, 9.762], [7.843, 4.937, 8.96], [9.776, 2.42, 5.447], [7.433, 8.105, 10.229], [1.564, 8.473, 8.976], [1.421, 3.504, 6.612], [3.222, 7.095, 7.649], [4.784, 8.544, 14.648], [3.409, 7.758, 6.17], [8.639, 8.682, 7.778], [0.623, 9.37, 15.819], [4.869, 7.239, 5.662], [3.708, 8.085, 10.535], [10.0, 7.893, 5.548], [8.78, 8.806, 6.129], [1.063, 1.718, 11.503], [7.026, 10.352, 8.985], [8.259, 8.882, 12.714], [2.63, 1.182, 11.54], [8.149, 2.129, 15.567], [3.163, 4.319, 11.188], [5.224, 0.85, 7.002], [3.758, 9.966, 8.687], [0.122, 9.796, 11.997], [5.453, 3.987, 10.016], [0.204, 5.249, 5.192], [0.657, 6.54, 7.43], [2.87, 9.128, 9.697], [5.748, 2.313, 6.48], [9.339, 0.733, 10.213], [5.708, 7.791, 17.287], [1.013, 2.347, 19.207], [7.877, 2.417, 22.802], [6.224, 2.475, 19.192], [7.116, 5.912, 17.286], [4.724, 4.019, 18.712], [4.393, 7.371, 18.729], [0.863, 5.771, 14.897], [2.088, 9.318, 15.165], [2.627, 5.922, 22.796], [10.197, 7.867, 18.637], [10.318, 2.42, 22.745], [0.808, 2.42, 14.744], [7.879, 5.916, 22.797], [2.62, 9.421, 22.8], [10.272, 7.673, 20.788], [9.023, 7.669, 22.375], [0.537, 5.986, 18.87], [6.436, 9.417, 21.275], [3.384, 4.64, 15.715], [9.024, 0.666, 22.377], [3.848, 9.453, 18.339], [7.549, 4.164, 20.985], [7.84, 4.319, 11.374], [5.99, 4.075, 17.124], [3.77, 0.668, 22.375], [5.022, 0.667, 20.79], [7.552, 0.665, 20.989], [4.97, 0.658, 18.588], [5.023, 7.666, 20.788], [3.77, 7.67, 22.372], [3.773, 4.169, 22.376], [7.461, 2.609, 17.39], [6.605, 0.732, 17.38], [9.152, 2.157, 18.376], [1.187, 5.922, 21.269], [7.34, 9.199, 17.547], [3.438, 5.545, 18.611], [6.437, 5.916, 21.274], [7.55, 7.668, 20.987], [5.022, 4.167, 20.792], [10.274, 0.668, 20.789], [4.328, 0.51, 16.11], [10.319, 5.921, 22.742], [1.953, 5.677, 16.561], [2.411, 10.216, 10.83], [1.004, 9.399, 19.165], [2.3, 7.672, 20.981], [2.302, 0.671, 20.983], [9.052, 9.723, 18.485], [6.436, 2.414, 21.275], [9.761, 1.371, 14.77], [1.184, 9.422, 21.27], [3.778, 2.323, 18.192], [3.785, 9.084, 16.241], [10.314, 9.422, 22.744], [1.187, 2.42, 21.272], [2.625, 2.421, 22.801], [7.53, 9.506, 15.6], [6.872, 6.225, 15.452], [8.571, 4.504, 17.685], [0.309, 8.086, 16.71], [5.061, 9.417, 22.742], [9.024, 4.165, 22.372], [5.067, 2.417, 22.749], [5.069, 5.921, 22.748], [7.872, 9.417, 22.808], [2.301, 4.17, 20.985], [1.141, 3.949, 17.149], [10.33, 3.979, 18.606], [10.273, 4.166, 20.786], [10.488, 0.64, 18.685], [5.99, 5.908, 19.11], [6.971, 6.614, 12.407], [6.252, 9.528, 19.235], [5.008, 5.833, 14.305], [6.24, 10.464, 14.258], [9.074, 5.264, 13.491], [3.37, 8.792, 12.641], [3.033, 7.36, 17.017], [0.01, 7.471, 13.167], [2.724, 2.349, 15.846]]}, "structure_after_r2SCAN": {"cell_angstrom": [10.5, 10.5, 28.0], "elements": "Si Si O O O O Si Si O Si Si Si O O Si O O O O O Si Si Si O Si Si O O Si Si O Si O O O O O Si Si O O O O O O O O O O O Si O Si O O O Si O O O Si O O O O O O O O Si Si O O O O O Hf Hf Hf O O O Hf O O O O O Hf O Hf O Hf O O O O Hf O O Hf O Hf Hf Hf O O Hf Hf O Hf O O O O O Hf O O O O O Hf Hf Hf O Hf O Hf O O O O O O Hf O O O O O Hf O Hf O O O La La O La O O La", "tags": "1110111010001000001010101001111100010000111001100100101001011110011001011121111112121222212121211222122211121122221211122121211222111122222211211111111111", "positions_angstrom": [[10.13, 0.803, 11.559], [8.118, 1.063, 9.16], [1.769, 6.04, 9.836], [2.651, 1.291, 7.188], [2.818, 6.436, 12.541], [5.688, 9.115, 12.214], [2.08, 5.562, 11.383], [8.625, 1.405, 6.079], [9.802, 9.532, 14.416], [2.862, 2.906, 7.119], [1.826, 6.92, 8.472], [10.411, 3.842, 6.029], [6.237, 4.295, 13.409], [6.499, 3.457, 7.352], [7.624, 4.631, 7.396], [4.256, 3.054, 6.198], [7.015, 5.874, 6.573], [8.949, 10.359, 5.656], [0.67, 5.111, 12.099], [7.37, 8.236, 5.531], [9.712, 8.799, 12.92], [3.783, 0.12, 7.226], [3.879, 3.48, 10.049], [3.461, 9.398, 6.195], [6.872, 8.125, 11.764], [7.291, 8.768, 8.737], [8.755, 1.414, 7.722], [7.946, 7.172, 17.847], [-0.09, 5.801, 13.368], [7.063, 3.912, 10.003], [3.128, 0.877, 13.029], [7.408, 5.128, 12.709], [2.096, 7.242, 5.326], [6.136, 8.044, 7.847], [7.091, 1.838, 5.593], [3.637, 1.976, 10.61], [9.135, 4.276, 6.942], [0.604, 6.722, 5.813], [6.324, 7.329, 6.383], [3.176, 3.6, 8.578], [9.094, 1.191, 12.755], [0.001, 0.171, 16.476], [7.371, 2.344, 9.76], [7.843, 4.937, 8.96], [9.776, 2.42, 5.447], [7.321, 8.065, 10.196], [1.544, 8.481, 8.944], [1.421, 3.504, 6.612], [3.222, 7.095, 7.649], [4.429, 8.388, 14.495], [3.409, 7.758, 6.17], [8.639, 8.682, 7.778], [0.289, 9.224, 15.721], [4.869, 7.239, 5.662], [3.598, 8.07, 10.542], [10.0, 7.893, 5.548], [8.78, 8.806, 6.129], [0.987, 1.711, 11.526], [7.026, 10.352, 8.985], [8.171, 8.749, 12.563], [2.56, 1.196, 11.548], [7.658, 1.912, 15.366], [3.093, 4.324, 11.172], [5.224, 0.85, 7.002], [3.758, 9.966, 8.687], [0.083, 9.755, 11.958], [5.424, 3.984, 10.017], [0.204, 5.249, 5.192], [0.657, 6.54, 7.43], [2.837, 9.147, 9.675], [5.748, 2.313, 6.48], [9.353, 0.702, 10.151], [5.279, 7.627, 17.11], [0.57, 2.149, 19.065], [7.387, 2.215, 22.648], [5.783, 2.295, 19.027], [6.738, 5.711, 17.15], [4.308, 3.822, 18.537], [3.992, 7.197, 18.586], [0.633, 5.664, 14.797], [1.772, 9.24, 15.103], [2.137, 5.72, 22.641], [9.785, 7.666, 18.482], [9.828, 2.218, 22.59], [0.393, 2.266, 14.676], [7.389, 5.714, 22.643], [2.13, 9.219, 22.645], [9.782, 7.471, 20.634], [8.533, 7.467, 22.22], [0.114, 5.781, 18.753], [5.946, 9.215, 21.12], [3.07, 4.415, 15.587], [8.534, 0.464, 22.222], [3.409, 9.253, 18.226], [7.059, 3.962, 20.831], [7.78, 4.337, 11.362], [5.592, 3.9, 16.951], [3.28, 0.466, 22.221], [4.532, 0.465, 20.636], [7.062, 0.463, 20.834], [4.546, 0.465, 18.399], [4.533, 7.464, 20.634], [3.28, 7.468, 22.218], [3.283, 3.967, 22.222], [7.05, 2.42, 17.215], [6.252, 0.533, 17.286], [8.749, 1.955, 18.153], [0.697, 5.72, 21.114], [6.952, 9.004, 17.403], [3.018, 5.352, 18.429], [5.947, 5.714, 21.119], [7.06, 7.466, 20.832], [4.532, 3.965, 20.637], [9.784, 0.466, 20.635], [4.022, 0.306, 16.1], [9.829, 5.719, 22.588], [1.664, 5.446, 16.48], [2.363, 10.256, 10.787], [0.568, 9.202, 19.026], [1.81, 7.47, 20.826], [1.812, 0.469, 20.829], [8.635, 9.518, 18.361], [5.946, 2.212, 21.121], [9.373, 1.192, 14.708], [0.694, 9.22, 21.115], [3.356, 2.143, 18.024], [3.471, 8.87, 16.136], [9.824, 9.22, 22.59], [0.697, 2.218, 21.117], [2.135, 2.219, 22.646], [7.24, 9.386, 15.488], [6.558, 6.122, 15.338], [8.175, 4.298, 17.502], [-0.071, 7.934, 16.577], [4.571, 9.215, 22.588], [8.534, 3.964, 22.218], [4.577, 2.215, 22.594], [4.579, 5.719, 22.594], [7.382, 9.215, 22.653], [1.811, 3.968, 20.831], [0.761, 3.751, 17.009], [9.928, 3.78, 18.432], [9.783, 3.964, 20.632], [10.061, 0.444, 18.548], [5.556, 5.723, 18.957], [6.684, 6.593, 12.324], [5.797, 9.297, 19.075], [4.699, 5.699, 14.174], [5.905, 10.428, 14.196], [8.846, 5.377, 13.441], [3.032, 8.727, 12.614], [2.658, 7.182, 16.856], [-0.012, 7.418, 13.017], [2.376, 2.139, 15.647]]}, "run_times": ["melt and quench of 2 cells with the learned potential PET-MAD, 64 runs (154 atoms): 1,943 to 4,357 s each on 4 vCPUs (AMD EPYC, Intel Xeon).", "r²SCAN relaxation, 128 runs (154 atoms): 103 to 865 s each on 16 vCPUs (AMD EPYC, Intel Xeon).", "HSE06 single point, 4 runs (154 atoms): 361 to 417 s each on 16 vCPUs (AMD EPYC)."]}